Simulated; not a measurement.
{"formula": "C13H15FO2", "space_group": "P-1", "property": "relaxed structure and formation energy", "method": {"name": "r²SCAN+rVV10", "program": "dft", "known_error": "On molecular and organic crystals with hydrogen in our tests, none with a Hubbard U, it put 14 formation energies 0.1 eV per atom below their measured enthalpies, and made volumes 5% too small, on average. Its competing phases and elements may have used any of our builds. Put on one zero, their energies agreed within 0.13 meV per atom in nine of ten, but about one magnetic run in fifty ended in another state."}, "notes": ["The hull is built from a list of measured and predicted phases of these elements, in the same method. Most of those were relaxed by a learned potential and then loosely by DFT, which in a few left the potential's cell as it was.", "The formation energy leaves out zero-point energy, which matters with so much hydrogen.", "The cohesive energy is relative to free atoms, and not to free molecules.", "An organic compound can lie far above the hull and still keep, since its bonds change only over high barriers.", "The groups are judged by their atoms' distances, and leave out bonds to metals.", "A label such as C1 counts that element's sites, in the structure's order.", "The formation energy is relative to graphite, H₂ molecules, O₂ molecules and F₂ molecules.", "Our list of phases has no other structure of this formula, so none was compared.", "In a crystal of molecules, the gap in r²SCAN+rVV10 was typically 35 to 45% narrower than by G₀W₀ in our tests."], "structure": {"cell": {"a": 7.396, "b": 7.805, "c": 9.976, "alpha": 108.73, "beta": 93.46, "gamma": 105.71}, "sites": [["C", "2i", 0.0122, 0.1795, 0.2627], ["C", "2i", -0.0044, 0.7127, 0.2134], ["C", "2i", 0.0291, 0.1955, 0.4186], ["C", "2i", 0.0807, 0.7549, 0.9899], ["C", "2i", 0.113, 0.2851, 0.0613], ["C", "2i", 0.126, 0.7508, 0.1257], ["C", "2i", 0.1568, 0.7477, 0.7504], ["C", "2i", 0.1772, 0.2875, 0.2092], ["C", "2i", 0.1955, 0.3259, 0.8386], ["C", "2i", 0.248, 0.325, 0.9744], ["C", "2i", 0.2385, 0.8021, 0.9061], ["C", "2i", 0.2846, 0.8227, 0.6553], ["C", "2i", 0.4989, 0.7488, 0.4983], ["H", "2i", 0.0306, 0.971, 0.8041], ["H", "2i", 0.0456, 0.7185, 0.3195], ["H", "2i", 0.0994, 0.1023, 0.4457], ["H", "2i", 0.1007, 0.3434, 0.4892], ["H", "2i", 0.1076, 0.5923, 0.7], ["H", "2i", 0.2323, 0.4355, 0.2834], ["H", "2i", 0.2964, 0.2288, 0.2058], ["H", "2i", 0.3026, 0.3545, 0.7723], ["H", "2i", 0.3142, 0.9553, 0.9512], ["H", "2i", 0.3424, 0.7297, 0.9186], ["H", "2i", 0.3972, 0.3548, 1.0143], ["H", "2i", 0.3999, 0.9548, 0.7134], ["H", "2i", 0.3946, 0.1174, 0.4347], ["H", "2i", 0.4298, 0.7722, 0.4085], ["H", "2i", 0.4325, 0.3607, 0.5421], ["O", "2i", 0.1659, 0.8656, 0.5602], ["O", "2i", 0.3635, 0.6828, 0.5803], ["F", "2i", 0.3131, 0.7892, 0.1755]], "relaxed_in": "r²SCAN+rVV10", "before_relaxation": {"source": "a measured one from the Crystallography Open Database", "space_group": "P-1", "cell": {"a": 7.467, "b": 8.113, "c": 10.193, "alpha": 107.55, "beta": 90.34, "gamma": 106.56}, "sites": [["C", "2i", 0.0067, 0.184, 0.2585], ["C", "2i", 0.0082, 0.7219, 0.2108], ["C", "2i", 0.0265, 0.2023, 0.4101], ["C", "2i", 0.0881, 0.7576, 0.9875], ["C", "2i", 0.1021, 0.2804, 0.0531], ["C", "2i", 0.1335, 0.7564, 0.1187], ["C", "2i", 0.1593, 0.7458, 0.7481], ["C", "2i", 0.1671, 0.2823, 0.1949], ["C", "2i", 0.1789, 0.3157, 0.831], ["C", "2i", 0.2339, 0.3171, 0.9612], ["C", "2i", 0.2419, 0.7991, 0.8956], ["C", "2i", 0.2823, 0.8129, 0.646], ["C", "2i", 0.49, 0.7356, 0.4813], ["H", "2i", 0.0307, 0.9452, 0.795], ["H", "2i", 0.0473, 0.7236, 0.2981], ["H", "2i", 0.0935, 0.1226, 0.426], ["H", "2i", 0.0929, 0.3261, 0.4648], ["H", "2i", 0.1141, 0.6132, 0.7121], ["H", "2i", 0.2184, 0.4067, 0.2545], ["H", "2i", 0.2658, 0.2248, 0.1869], ["H", "2i", 0.2689, 0.3404, 0.7712], ["H", "2i", 0.3093, 0.9276, 0.928], ["H", "2i", 0.3302, 0.733, 0.9003], ["H", "2i", 0.3607, 0.343, 0.9879], ["H", "2i", 0.382, 0.9242, 0.6952], ["H", "2i", 0.4195, 0.1504, 0.4699], ["H", "2i", 0.423, 0.7487, 0.4063], ["H", "2i", 0.4466, 0.3538, 0.5545], ["O", "2i", 0.164, 0.8494, 0.556], ["O", "2i", 0.361, 0.6796, 0.5734], ["F", "2i", 0.3199, 0.7956, 0.1594]]}}, "values": {"formation_energy_eV_per_atom": -0.243, "energy_above_hull_meV_per_atom": 184, "cohesive_energy_eV_per_atom": 4.82, "band_gap_eV": 4.73, "gap_is_direct": true, "least_direct_gap_eV": 4.73, "density_g_per_cm3": 1.42, "volume_Å3_per_atom": 8.36, "magnetic_order": "none", "covalent_groups_of_non_metals_per_formula_unit": {"C13H15FO2": 1}, "dimensions_of_bonding": 0, "is_polar": false, "nearest_neighbours_Å": {"C–H": 1.08, "C–F": 1.36, "C–C": 1.38, "C–O": 1.4}, "neighbours": {"C1 and C7": "1 H at 1.09 to 1.10 Å and 3 C at 1.51 to 1.52 Å", "C2, C9 and C10": "1 H at 1.08 to 1.09 Å and 2 C at 1.38 to 1.40 Å (C–C–C 117 to 122°)", "C3": "2 H at 1.09 and 1.10 Å (109° apart), 1 O at 1.44 Å and 1 C at 1.51 Å (O–C–C 104°)", "C4 and C5": "3 C at 1.39 to 1.52 Å", "C6": "1 F at 1.36 Å and 2 C at 1.38 and 1.39 Å", "C8 and C11": "2 H at 1.09 to 1.10 Å (106 to 107° apart) and 2 C at 1.51 to 1.52 Å (C–C–C 110°)", "C12": "1 H at 1.10 Å, 2 O at 1.40 and 1.43 Å and 1 C at 1.52 Å", "C13": "3 H (2 at 1.09 and 1 at 1.10 Å) and 1 O at 1.42 Å", "H1, H2, H3, H4, H5, H6, H7, H8, H9, H10, H11, H12, H13, H14 and H15": "1 C at 1.08 to 1.10 Å", "O1 and O2": "2 C at 1.40 to 1.44 Å (109 to 112° apart)", "F": "1 C at 1.36 Å"}, "lowest_mixture_of_other_formulas": [{"formula": "CH4", "space_group": "I-43m", "share_of_atoms": 0.403, "formation_energy_eV_per_atom": -0.258, "structure_is_from": "the Materials Project"}, {"formula": "C", "share_of_atoms": 0.339}, {"formula": "(H3O)F", "space_group": "Pnma", "share_of_atoms": 0.161, "formation_energy_eV_per_atom": -1.363, "structure_is_from": "the Materials Project"}, {"formula": "H2O", "space_group": "R-3", "share_of_atoms": 0.097, "formation_energy_eV_per_atom": -1.067, "structure_is_from": "the Materials Project"}], "energy_above_that_mixture_meV_per_atom": 184}, "measured": ["Measured at 274 K: a = 7.467 Å, b = 8.113 Å, c = 10.193 Å, α = 107.55°, β = 90.34° and γ = 106.56° (Xiao et al., Chemical communications (Cambridge, England), 2018; COD 7121247). The relaxed volume is 7.7% smaller. In the measured cell, the relaxed fractional coordinates put every atom but H within 0.19 Å of its measured place, and every H within 0.39 Å. A measured place of H is often rough, above all where it was found with X-rays, which hardly see H and put it too near the atom that it is bonded to."], "notes_on_the_results": {"notes": ["DFT reaches this structure both by itself and after a learned potential has taken the relaxation's first steps. No distortion of lower symmetry was looked for, except any that an order of spins or orbitals brings, so the crystal may be unstable against one.", "Its volume ends 8% smaller than in the measured structure from which it began. The calculation leaves out thermal and zero-point expansion.", "The strongest bonds, judged by their lengths, form separate C₁₃H₁₅O₂F groups, and the shortest contact between those is H–H at 2.17 Å. Between atoms other than H it is C–O at 3.31 Å.", "No moments survive from a start with parallel spins.", "The band gap is direct, at Γ."]}, "run_times": {"relaxation_and_ground_state": ["The learned potential PET-MAD, first guess at the structure, which DFT may not use (62 atoms): 48 s on 4 vCPUs (AMD EPYC).", "r²SCAN+rVV10 single point, 2 runs (62 atoms, 18 k-points, spin-polarised): 10 to 14 s each on 16 vCPUs (AMD EPYC).", "r²SCAN+rVV10 relaxation, 4 runs (62 atoms): from 9 s (18 k-points, 2 steps) to 28 s (18 k-points, 14 steps) on 16 vCPUs (AMD EPYC), summing to 77 s.", "r²SCAN+rVV10 single point with band energies, 2 runs (62 atoms, 18 k-points): 14 s (bands at 37 k-points) and 24 s (bands at 106 k-points) on 16 vCPUs (AMD EPYC).", "Together these used 40 vCPU-minutes."]}}